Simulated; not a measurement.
{"formula": "Ba3Pt2Zn4", "space_group": "C2/m", "property": "optical response and colour of a metal", "method": {"name": "r²SCAN", "program": "dft", "known_error": "In our tests on 21 metals, its reflectance near 633 nm missed the measured one by 4 percentage points in the median, but by 19 to 28 in copper, TiN and AuAl₂, and in an earlier test by 38 in VN."}, "notes": ["The spectrum is that of independent particles, without local fields or spin–orbit coupling. The free electrons' damping isn't calculated, but taken as 0.1 eV. The transitions between bands are smeared by 0.1 eV, and their lifetimes, which would smooth peaks and dips, are left out.", "A reflectance is a flat surface's at normal incidence, and the colour is that of its mirror reflection in daylight. They and ε are means over polarisations. The film is free-standing and has that mean ε, and the sunlight is AM1.5G. The sphere is far smaller than the wavelength, and a value for a range is a mean over photon energy.", "The lowest plasmon is taken as the first energy at which ε₁ rises through zero with an ε₂ under 2, or under 5 if that zero is sharp. The strongest peak of energy loss can lie far higher. Over 8 eV ε₁ often grazes zero, so the plasmon can be many eV wide, and another zero could have counted. Its energy hasn't been tested against measurement."], "structure": {"cell": {"a": 11.877, "b": 4.388, "c": 9.701, "beta": 111.18}, "sites": [["Ba", "2a", 0, 0, 0], ["Ba", "4i", 0.3914, 0, 0.315], ["Pt", "4i", 0.3256, 0, 0.7039], ["Zn", "4i", 0.1633, 0, 0.4315], ["Zn", "4i", 0.2721, 0, 0.9377]], "relaxed_in": "r²SCAN", "starting_structure": "a calculated one from the Alexandria database"}, "values": {"unscreened_plasma_energy_of_free_electrons_eV": 3.27, "least_unscreened_plasma_energy_over_polarisations_eV": 2.43, "polarisation_of_plasmon_and_onset": "in the direction in which the crystal conducts best", "lowest_plasmon_eV": 8.71, "interband_onset_eV": null, "reflectance_percent": {"450 nm": 43, "550 nm": 51, "633 nm": 57, "650 nm": 57}, "permittivity_at_633_nm": {"ε1": -6.3, "ε2": 12}, "interband_ε2": {"0.5 eV": 67, "0.75 eV": 39, "1 eV": 26, "1.25 eV": 24, "1.5 eV": 19, "2 eV": 11, "3 eV": 9.1, "5 eV": 4.1}, "plasmonic_quality_−ε1/ε2_at_633_nm": 0.52, "colour_CIELAB": {"L*": 77, "a*": 3, "b*": 8, "C*": 9}, "sunlight_absorbed_by_an_opaque_piece_percent": 42, "daylight_through_a_10_nm_film_percent": 41, "width_of_hyperbolic_range_eV": 0.0, "absorption_of_a_small_sphere_in_water_um2_per_um3": {"400 to 700 nm": 25, "700 to 1350 nm": 6.9}, "mean_interband_ε2_from_800_to_2500_nm": 32}, "ground_state": {"method": "r²SCAN", "program": "dft", "energy_above_hull_meV_per_atom": 57, "magnetic_order": "none"}, "notes_on_the_results": {"notes": ["The free electrons' plasma energy is 3.27 eV (3.8 along b, 3.4 along c and 2.4 perpendicular to the bc plane). The plasmon is given for light polarised in the direction in which the crystal conducts best. That polarisation's ε₁ first rises through zero at 6.74 eV, but with an ε₂ of 2.2 that is too damped to count as a plasmon. With such a loss a zero counts only if its width is under a fifth of its energy, and this one's width is 3.89 eV. The lowest zero that is sharp, or has little loss, is the plasmon at 8.71 eV.", "For light polarised in the direction in which the crystal conducts best, the ε₂ of the transitions between bands is already over 1 at 0.3 eV, the lowest energy that is looked at, so no onset is given. A clear window, in which it stays under 1 just above the plasmon, is looked for only where the plasmon lies under 5 eV.", "At 633 nm, by axis, ε is −9.2 + 15i at 11° from c, −9.2 + 12i along b and −0.39 + 9.4i at 33° from a. Depending on the polarisation, the reflectance runs from 42 to 65%, a contrast of 23 points.", "The absorption of a small sphere of it in water has no strong, clear peak between 0.5 and 5 eV, but rises to 106 μm² per μm³ by 5 eV. The sphere's plasmon needs ε₁ near −3.5 and a small ε₂.", "From 2.02 eV to 3.87 eV, ε₁ is negative for one polarisation and positive for another, and that is the widest of several such stretches. But to count as hyperbolic it has to be larger in size than ε₂ in both, and no such range is 0.05 eV wide. Within that stretch it comes nearest at 2.59 eV, where ε is −3.1 + 9.0i at 8° from c and 2.8 + 8.2i nearly perpendicular to the bc plane.", "The remaining notes are on the crystal's structure and ground state.", "Another structure of this formula, one from Alexandria in space group C2/m too but with its atoms arranged differently, lies 20 meV per atom below the crystal."]}, "run_times": {"this_property": ["r²SCAN single point with independent-particle optics (9 atoms, 288 k-points, 144-point k-mesh for the optics, 148 bands, k·p interpolation between the k-points): 45 s on 16 vCPUs (AMD EPYC)."]}}